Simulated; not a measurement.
{"formula": "BaGeTeO6", "space_group": "P-31c", "property": "effective masses", "method": {"name": "r²SCAN without spin–orbit coupling or phonons, as the bare bands' conductivity masses, averaged over each edge's carriers at 300 K", "program": "The DFT code and BoltzTraP2 26.3.1", "known_error": "We have no test on bands as narrow as its holes', whose masses depend strongly on the functional, and whose real carriers often hop as small polarons, while in our tests the electrons' masses of 12 semiconductors were 8% off HSE06's."}, "notes": ["A carrier's mass is the harmonic mean over directions.", "The distance to the next band is the least at one k-point, among the states within 0.1 eV of the edge.", "Coordinates of k are in the reciprocal axes of the conventional cell.", "The remaining notes are on the crystal's structure and ground state.", "The gap in r²SCAN is typically 20 to 30% too narrow, by our tests."], "values": {"electron_mass_mₑ": 0.51, "electron_masses_by_direction_mₑ": {"in the ab plane": 0.45, "along c": 0.71}, "electron_density_of_states_mass_mₑ": 0.51, "effective_density_of_conduction_states_at_300_K_per_cm3": 9.1e+18, "conduction_bottom_at": "Γ", "distance_to_the_next_conduction_band_eV": 0.45, "hole_mass_mₑ": 4.7, "hole_masses_by_direction_mₑ": {"in the ab plane": 4.4, "along c": 5.5}, "hole_density_of_states_mass_mₑ": 14, "effective_density_of_valence_states_at_300_K_per_cm3": 1.2e+21, "valence_top_at": "near k = (0.15, 0.15, 0.23)", "distance_to_the_next_valence_band_eV": 0.0}, "structure": {"cell": {"a": 5.11, "c": 11.698}, "sites": [["Ba", "2b", 0, 0, 0], ["Ge", "2c", "1/3", "2/3", 0.25], ["Te", "2d", "2/3", "1/3", 0.25], ["O", "12i", 0.0039, 0.3886, 0.1572]], "relaxed_in": "r²SCAN", "starting_structure": "a calculated one from the Alexandria database"}, "ground_state": {"method": "r²SCAN", "program": "dft", "energy_above_hull_meV_per_atom": 0, "magnetic_order": "none"}, "run_times": {"this_property": ["r²SCAN single point with band energies, 2 runs (18 atoms, 48 k-points): 9 s (bands at 1 k-point) and 16 s (bands at 35 k-points) on 4 vCPUs (AMD EPYC).", "r²SCAN single point with band energies, 4 runs (18 atoms, 48 k-points): from 13 s (bands at 121 k-points) to 30 s (bands at 320 k-points) on 16 vCPUs (AMD EPYC), summing to 81 s.", "BoltzTraP2, band interpolation and Boltzmann transport (18 atoms, 11 bands, 295 irreducible k-points): 8 s on 4 vCPUs (AMD EPYC).", "Together these used 24 vCPU-minutes."]}}